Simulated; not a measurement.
{"series": "Core levels after a step on GaAs(110), with one OH on each top Ga and one H on each top As: MCl₄ binds at O–H and loses Cl as HCl", "what_changes": "the central atom M", "about": "These values are gathered from the members' own records, and the series may have further members that aren't given here. A pair of members is compared in the methods that have both. The methods disagree on it if two put it in opposite orders, each by more than any stated margin, and it's otherwise too close to tell if one is within that margin. Signs are counted likewise. A percentage is null where the mean size is within the margin. Agreement between methods doesn't show that they're right.", "quantities": [{"quantity": "Cl 2p3/2 binding energy from the clean face's vacuum level, in eV", "methods_and_checks": ["Plane-wave PAW DFT in VASP 6.6.1, as the difference of total energies with and without a core hole, corrected on a surface for the hole's periodic images. Each functional takes the same structure, which r²SCAN+rVV10 in our DFT code relaxed, mostly from a learned potential's proposal. Each element's binding energies are tied to one measured line, so the functionals' agreement on their size shows little, and it's their changes between members that test them. The runs have a frozen core, and on our test molecules r²SCAN's 2p shifts of Al, Si, P and S were on average 6 to 7% larger than all-electron PySCF's, by up to 0.6 eV, and some metals' were off by as large a share or more. A small shift whose initial- and final-state parts nearly cancel can be off by a larger one. A member with unlike atoms of an element gives the sort that its note names. Unless the quantity names an element, that atom can be of another element from one member to the next, as the one that binds comes first. Outside metals each face has its own zero, its vacuum level, so a change of binding energy between faces includes that of their potentials, and spectra wouldn't show it as it stands. Members can differ in their site and coverage, and their own records have the known errors."], "members": [{"member": "Hf", "note": "2p3/2 of Cl in Cl3Hf, bonded to Hf; the mean of 1 at 203.10 and 2 at 203.26 in r²SCAN; its sort is unchecked against measurements", "r²SCAN": 203.21, "HSE06": 203.24, "PBEsol": 203.22}, {"member": "Ti", "note": "2p3/2 of Cl in Cl3Ti, bonded to Ti; its sort is unchecked against measurements", "r²SCAN": 204.22, "HSE06": 204.3, "PBEsol": 204.17}], "agreement": {"margin": 0.1, "all methods": {"on_each_member's_sign": {"agree": 2, "disagree": 0}, "on_each_pair's_order": {"agree": 1, "disagree": 0}}, "HSE06 against r²SCAN": {"on_each_member's_sign": {"agree": 2, "disagree": 0}, "on_each_pair's_order": {"agree": 1, "disagree": 0}, "mean_difference": 0.055, "mean_absolute_difference_as_percent_of_the_mean_size": 0.0, "mean_absolute_difference_in_changes_between_members_as_percent_of_their_mean_size": 5.0}, "PBEsol against r²SCAN": {"on_each_member's_sign": {"agree": 2, "disagree": 0}, "on_each_pair's_order": {"agree": 1, "disagree": 0}, "mean_difference": -0.02, "mean_absolute_difference_as_percent_of_the_mean_size": 0.0, "mean_absolute_difference_in_changes_between_members_as_percent_of_their_mean_size": 5.9}}}]}